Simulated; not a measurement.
{"material": "amorphous Zn₅₅Sn₃₃W₁₂ oxide", "family": "amorphous oxide semiconductors", "design": {"base": "Zn", "second": "Sn", "second_percent": 33, "third": "W", "third_percent": 12, "fourth": null, "fourth_percent": 0}, "nominal_atomic_percent": {"O": 61.09, "Sn": 12.84, "W": 4.67, "Zn": 21.4}, "method": "One cell of this glass, which learned potentials quenched from the melt and DFT then relaxed. One cell's values scatter about the glass's. Springs kept the hot anions from pairing. So fast a quench leaves more disorder than a real glass has, and the composition may really crystallise or unmix. VASP then calculated the cells in r²SCAN+rVV10 at one k-point, without spin. A cell counts as relaxed if no force is over 0.15 eV/Å. A learned potential proposes how the ions follow a strain or a field, and directions in which it slides are pinned. That can leave one cell's modulus a fifth too high. The moduli are Voigt's averages, an upper bound. Neighbours are counted within 1.32 times the cation's usual distance to its three nearest anions, and their means are over the cations. The mean bond length averages each kind of bond's median. The formation energy is from the elements' crystals and molecules, whose runs had their own cutoff and k-meshes, with no correction. The electrons' responses are plain r²SCAN's. ε∞ is from our DFT code, by perturbation theory on a 3×3×3 mesh, with the cells as VASP had relaxed them. The ions' part of κ is VASP's, with Born charges from a finite field at one k-point. The spectrum is VASP's, of independent electrons on a 3×3×3 mesh, with the empty bands raised by HSE06's shift. Tauc's line is fitted where α is 30,000 to 200,000 per cm, and no gap is given where it ends well below the cells' lowest transitions. The index is at 633 nm, from our DFT code's ε∞, with that spectrum's dispersion.", "check_against_measurements": {"summary": "Against measurements on dense films and bulk glasses of oxides and oxynitrides, this method's mean error, and its root-mean-square error in a change, were: density 1% low and 5% (45 cases); Young's modulus 18% low and 21% (29 cases); index 1% high and 3% (34 cases); dielectric constant κ 3% low and 37% (76 cases); Tauc gap 13% low and 23% (31 cases, and 1 with no value). Over amorphous materials of all sorts, they were 1% high and 2% for 50 bond lengths, and 1% high and 13% for 53 coordination numbers. No formation energy or thermal conductivity was compared. Those cases had ε∞ from VASP's finite field at one k-point, so the index and κ with our DFT code's ε∞ haven't been compared with measurements.", "properties": {"density": {"bar": "met", "least_change_taken_as_resolved": "12%"}, "Young's modulus": {"bar": "missed, with an error in a change of 21% (23% among films), against a bar of 11% and 64% for predicting no change", "least_change_taken_as_resolved": "26%"}, "refractive index": {"bar": "missed, with an error in a change of 4.1% among films, against a bar of 3.5% and 19% for predicting no change", "least_change_taken_as_resolved": "7%"}, "dielectric constant κ": {"bar": "missed, with an error in a change of 37% (45% among films), against a bar of 15% and 90% for predicting no change", "least_change_taken_as_resolved": "57%"}, "mean bond length": {"bar": "missed, with an error in a change of 2.7% among films, against a bar of 2% and 22% for predicting no change", "least_change_taken_as_resolved": "4%"}, "mean coordination number": {"bar": "missed, with an error in a change of 13% (15% among films), against a bar of 10% and 69% for predicting no change", "least_change_taken_as_resolved": "17%"}}}, "atoms_in_the_cell": {"O": 63, "Sn": 13, "W": 5, "Zn": 22}, "density_g_per_cm3": 6.399, "youngs_modulus_gpa": 105.629, "mean_coordination": 5.05, "mean_bond_length_angstrom": 2.013, "formation_energy_ev_per_atom": -1.768, "static_dielectric_constant": 15.758, "refractive_index": 2.125, "tauc_gap_ev": 3.312, "bulk_modulus_gpa": 100.437, "shear_modulus_gpa": 39.868, "electronic_dielectric_constant": 4.306, "hse06_gap_between_levels_at_gamma_ev": 3.035, "failures": [], "structure_from_the_learned_potential": {"cubic_cell_side_angstrom": 10.881, "positions_angstrom": {"O": [[10.565, 1.49, 5.068], [6.413, 3.247, 5.344], [0.183, 6.748, 9.37], [6.12, 8.818, 6.031], [5.338, 0.023, 0.19], [2.231, 4.08, 0.87], [8.636, 1.72, 3.12], [2.435, 0.905, 10.168], [2.609, 0.516, 4.738], [5.249, 7.659, 0.756], [4.622, 7.268, 7.761], [2.93, 4.584, 6.075], [5.915, 1.695, 2.549], [4.041, 9.199, 9.377], [5.987, 0.602, 8.452], [5.246, 5.59, 9.983], [0.185, 1.357, 0.819], [7.57, 3.686, 8.733], [0.752, 0.081, 7.895], [3.136, 8.438, 5.396], [3.6, 10.705, 7.322], [9.072, 4.309, 5.021], [5.203, 5.652, 4.958], [9.931, 1.683, 9.132], [4.003, 2.931, 4.233], [9.619, 7.667, 7.065], [2.262, 5.074, 8.659], [5.649, 0.263, 4.805], [0.42, 6.132, 1.112], [4.802, 4.522, 2.027], [7.75, 5.933, 6.628], [8.296, 10.638, 0.708], [5.404, 4.642, 7.382], [3.38, 10.152, 2.636], [8.837, 5.375, 10.466], [3.069, 1.844, 2.029], [0.38, 4.085, 10.077], [2.761, 5.748, 3.31], [0.493, 6.016, 5.673], [9.276, 7.915, 1.186], [0.979, 9.766, 0.331], [7.357, 7.646, 9.435], [0.939, 2.766, 6.934], [5.364, 7.922, 3.518], [9.872, 4.702, 7.693], [2.789, 6.606, 10.716], [4.496, 2.588, 9.641], [8.069, 10.28, 4.462], [0.392, 9.309, 5.551], [9.862, 3.971, 1.994], [6.374, 10.034, 2.517], [8.345, 1.994, 6.528], [1.158, 3.311, 3.738], [9.972, 9.427, 9.191], [7.054, 2.188, 0.409], [9.439, 10.445, 6.768], [4.258, 2.293, 6.78], [0.251, 10.45, 2.993], [1.525, 8.086, 2.962], [1.419, 8.437, 7.813], [7.854, 7.617, 4.402], [9.977, 6.412, 3.466], [7.374, 5.271, 2.092]], "Sn": [[2.938, 3.863, 2.769], [1.032, 4.739, 7.112], [3.321, 8.758, 7.393], [5.357, 7.68, 9.649], [10.01, 3.056, 3.779], [0.407, 0.29, 9.911], [4.208, 0.974, 3.536], [9.36, 6.365, 5.37], [1.878, 9.577, 4.186], [7.852, 3.908, 6.696], [10.205, 1.453, 7.133], [9.244, 5.918, 1.587], [4.131, 0.397, 9.224]], "W": [[4.587, 3.81, 5.95], [10.641, 9.179, 7.443], [1.224, 5.757, 10.383], [6.684, 0.502, 1.226], [6.736, 9.027, 4.386]], "Zn": [[9.963, 10.514, 4.634], [4.09, 4.428, 8.871], [3.162, 2.556, 0.127], [6.49, 2.227, 9.318], [4.263, 5.937, 0.879], [1.001, 6.336, 3.648], [0.389, 3.236, 0.926], [9.723, 0.503, 1.952], [6.062, 5.948, 3.256], [1.828, 0.209, 1.546], [8.596, 8.758, 10.498], [5.962, 6.661, 6.508], [6.502, 3.536, 1.78], [3.744, 6.877, 4.493], [7.355, 1.465, 4.674], [1.659, 2.063, 5.265], [7.053, 5.214, 10.002], [0.209, 8.527, 1.6], [9.504, 3.616, 9.416], [9.193, 6.42, 8.661], [5.334, 0.508, 6.645], [4.592, 8.91, 1.924]]}}, "structure_relaxed_by_dft": {"cubic_cell_side_angstrom": 10.84, "positions_angstrom": {"O": [[10.53, 1.488, 5.047], [6.396, 3.247, 5.286], [0.147, 6.729, 9.332], [6.06, 8.791, 6.035], [5.308, 0.014, 0.199], [2.249, 4.107, 0.835], [8.606, 1.723, 3.085], [2.426, 0.895, 10.144], [2.599, 0.522, 4.71], [5.274, 7.617, 0.76], [4.57, 7.208, 7.741], [2.9, 4.557, 6.061], [5.924, 1.682, 2.562], [4.038, 9.162, 9.353], [6.0, 0.546, 8.422], [5.209, 5.546, 9.96], [0.209, 1.352, 0.821], [7.543, 3.666, 8.701], [0.75, 0.084, 7.865], [3.119, 8.432, 5.382], [3.581, 10.678, 7.305], [9.043, 4.294, 5.002], [5.16, 5.635, 4.955], [9.865, 1.672, 9.117], [3.991, 2.917, 4.215], [9.561, 7.635, 7.026], [2.267, 5.097, 8.625], [5.61, 0.227, 4.778], [0.419, 6.124, 1.112], [4.802, 4.496, 2.035], [7.704, 5.914, 6.593], [8.28, 10.596, 0.679], [5.408, 4.601, 7.354], [3.375, 10.126, 2.601], [8.787, 5.33, 10.453], [3.084, 1.859, 1.994], [0.401, 4.076, 10.015], [2.764, 5.735, 3.274], [0.49, 6.003, 5.651], [9.215, 7.896, 1.187], [0.98, 9.706, 0.317], [7.335, 7.601, 9.357], [0.929, 2.761, 6.936], [5.334, 7.902, 3.518], [9.82, 4.696, 7.656], [2.785, 6.64, 10.667], [4.5, 2.549, 9.58], [8.016, 10.275, 4.464], [0.392, 9.289, 5.548], [9.851, 3.97, 1.99], [6.365, 9.985, 2.505], [8.298, 1.981, 6.511], [1.172, 3.314, 3.738], [9.929, 9.397, 9.167], [7.032, 2.18, 0.401], [9.39, 10.405, 6.757], [4.27, 2.261, 6.747], [0.216, 10.361, 2.983], [1.551, 8.05, 2.949], [1.414, 8.394, 7.799], [7.842, 7.624, 4.417], [9.938, 6.415, 3.453], [7.365, 5.245, 2.132]], "Sn": [[2.931, 3.849, 2.749], [1.016, 4.734, 7.101], [3.311, 8.732, 7.374], [5.328, 7.619, 9.614], [9.984, 3.046, 3.761], [0.392, 0.28, 9.871], [4.197, 0.973, 3.512], [9.316, 6.345, 5.349], [1.859, 9.554, 4.162], [7.801, 3.896, 6.666], [10.157, 1.447, 7.115], [9.205, 5.906, 1.587], [4.133, 0.4, 9.199]], "W": [[4.564, 3.792, 5.919], [10.592, 9.127, 7.417], [1.229, 5.763, 10.34], [6.678, 0.498, 1.218], [6.688, 9.01, 4.378]], "Zn": [[9.897, 10.478, 4.623], [4.077, 4.401, 8.82], [3.152, 2.572, 0.09], [6.517, 2.172, 9.26], [4.223, 5.91, 0.897], [1.0, 6.305, 3.628], [0.393, 3.233, 0.899], [9.701, 0.502, 1.936], [6.01, 5.897, 3.254], [1.898, 0.201, 1.458], [8.55, 8.722, 10.449], [5.939, 6.677, 6.487], [6.508, 3.513, 1.808], [3.713, 6.875, 4.47], [7.318, 1.469, 4.639], [1.666, 2.066, 5.271], [7.003, 5.128, 9.993], [0.184, 8.52, 1.63], [9.468, 3.609, 9.396], [9.086, 6.41, 8.637], [5.343, 0.46, 6.622], [4.57, 8.869, 1.896]]}}, "run_times": ["r²SCAN response to a field in our DFT code, 4 runs (97 to 103 atoms): 29 to 32 s each on one H100."]}